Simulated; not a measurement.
{"formula": "RbSrZnBr5", "space_group": "C2/c", "property": "spin–orbit splittings at the band edges", "method": {"name": "r²SCAN with spin–orbit coupling", "program": "dft", "known_error": "In our tests on 11 semiconductors with no atom heavier than tellurium, r²SCAN's split-off energies were typically 5% under the measured ones (in Carrier and Wei, arXiv:cond-mat/0403409), while its gaps are usually too narrow, and its spin splittings have had only one test against measurement (Sakano et al., arXiv:1205.3005)."}, "notes": ["The bands, and so the gap, were made self-consistent with spin–orbit coupling, with no atom moved.", "The crystal has an inversion, which with time reversal keeps every level twofold, so no band's spins are split.", "The remaining notes are on the crystal's structure and ground state.", "The gap of a halide in r²SCAN+rVV10 is typically 25 to 35% too narrow, by our tests."], "caution": "Some of these results are doubtful; see the notes after them.", "structure": {"cell": {"a": 9.535, "b": 12.847, "c": 10.301, "beta": 113.27}, "sites": [["Rb", "4e", 0, 0.3589, 0.25], ["Sr", "4a", 0, 0, 0], ["Zn", "4e", 0, 0.6848, 0.25], ["Br", "4e", 0, 0.1038, 0.25], ["Br", "8f", 0.1275, 0.2121, 0.6344], ["Br", "8f", 0.1712, 0.4235, 0.9406]], "relaxed_in": "r²SCAN+rVV10", "starting_structure": "a calculated one from the Alexandria database"}, "values": {"r²SCAN_gap_without_the_coupling_eV": 4.43, "r²SCAN_gap_with_the_coupling_eV": 4.32, "valence_top_at": "Γ", "conduction_bottom_at": "Γ", "valence_spin_splitting_meV": 0, "valence_spin_splitting_coefficient_α_eV_Å": 0, "conduction_spin_splitting_meV": 0, "conduction_spin_splitting_coefficient_α_eV_Å": 0}, "ground_state": {"method": "r²SCAN+rVV10", "program": "dft", "energy_above_hull_meV_per_atom": 53, "magnetic_order": "none"}, "notes_on_the_results": {"notes": ["Without the coupling, the valence edge at Γ has three levels within 118 meV. With it, the second pair of levels there lies 101 meV lower than the first, and the third 193 meV lower. The closest fit to one threefold level has a split-off energy of 116 meV. That doesn't count as a value, since without the coupling another level lies only 29 meV beyond them, and may be among those pairs.", "Without the coupling, the conduction edge isn't a threefold level that lies clear of the other bands, so it gets no split-off energy."]}, "run_times": {"this_property": ["r²SCAN single point (16 atoms, 3×3×3 k-mesh): 13 s on 4 vCPUs (Intel Xeon).", "r²SCAN single point (16 atoms, 84 k-points): 11 s on 16 vCPUs (Intel Xeon).", "r²SCAN single point with band energies (16 atoms, 3×3×3 k-mesh, bands at 54 k-points): 26 s on 16 vCPUs (Intel Xeon).", "r²SCAN single point with band energies (16 atoms, 3×3×3 k-mesh, bands at 5 k-points): 21 s on 4 vCPUs (Intel Xeon).", "r²SCAN+SOC single point with band energies (16 atoms, 3×3×3 k-mesh, with a search for the band edges over many further k-points): 31 s on 16 vCPUs (Intel Xeon).", "Together these used 20 vCPU-minutes."]}}